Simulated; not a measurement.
{"conductor": "WC (WC type)", "space_group": "P-6m2 (187)", "shape": "a free-standing wire along [10-10]", "atoms_in_the_bare_cut's_repeat": "W13C13", "nominal_diameter_nm_at_r²SCAN's_lattice": 0.83, "series": ["The wires of WC (WC type) along [10-10]", "Conductors' bare wires of about 0.8 nm in diameter"], "about": "The ballistic conductance counts the channels that are open along the current, with the atoms at rest. It's the most that this perfect periodic structure could pass, with ideal contacts, and isn't a resistivity: a real line conducts far less once it's longer than a mean free path, and roughness can scatter its surface's states most.", "method": "Plane-wave PAW DFT in VASP, in r²SCAN, PBEsol, RPBE and PBEsol+SOC, at 450 eV, with the datasets C and W_sv, about 11 Å of vacuum and no dipole correction. The structure is r²SCAN's, and in PBEsol and RPBE it's scaled evenly to that method's own bulk volume, without being relaxed again. PBEsol+SOC adds spin–orbit coupling to PBEsol's converged potential from a run with no spin, without further self-consistency. The self-consistent run, which gives the work function, has a Gaussian smearing of 0.06 eV, and k-points that span 60 Å or more. In its fixed potential we took the bands and their slopes at 48 k-points in r²SCAN, on a mesh that is 3 times as fine near the Fermi level. Our own script then continued each level linearly across its cell of that mesh, found the chemical potential at 300 K, and averaged the number of open channels over the electrons' energies. The bulk's values are calculated likewise, along the same direction. The nominal diameter and cross-section are those of a cylinder that holds the conductor's atoms at the bulk's mean volume for an atom. The excess energy is at 0 K, over as much of the bulk crystal as its atoms make. 1 fΩ m² is 10⁻¹⁵ Ω m², and one quantum is 77.5 µS.", "structure_found_by": "Of the round cuts of about this diameter through the crystal, we took the one that breaks the fewest bonds for its girth and keeps near the formula, by a count of bonds and not by DFT. It keeps r²SCAN's bulk lattice along its axis, in the shortest repeat. PBEsol relaxed all its atoms, both as cut and from a shaken start with no symmetry. The shaken one ended no lower, to within 8 meV, so r²SCAN then relaxed the other. Longer repeats and other packings weren't searched, so it needn't be the lowest form, and a real wire might reconstruct or break up. r²SCAN's relaxation has 0.1 eV of smearing, and k-points that span 40 Å or more. With those it also tried a start with parallel moments and one with mixed signs. No moment of 0.1 μB stayed that lowers the cell by 3 meV. r²SCAN's final run at that structure had no spin and a conductance along [10-10] of 0.329 per fΩ m². Another start ended 4 meV lower, with a largest moment of 0.12 μB and a conductance along [10-10] of 0.368 per fΩ m². On k-points that span 150 Å, a new start gained 3.1 meV at best. We then relaxed it once more, from that other start, with those k-points and the final run's smearing, and with each stage taking the last one's density. It then lay 25 meV below the first of those two states. The results are all at this last structure, where the other methods start from its moments, and take a start from larger ones only if it ends over 3 meV lower. Another magnetic order may be lower still.", "tests": "Our sums gave free electrons' exact conductance within 1% in one, two and three dimensions, but they can miscount at a node or a small gap, usually upwards, unless the mesh there is very fine. Several metals' bulk conductances are within about 1% of those that a second code, our DFT code, gave by another method, and CoSi's and CuAl2's within 3%. A finer mesh moved most tested bulks' by at most about 1%. In six wires, of Cu, Ru, Mo, NiAl, CoSi and NbAs, a cutoff of 600 eV, 5 Å more vacuum or denser k-points in the self-consistent run moved r²SCAN's conductance by at most 1.3%, its excess energy by 0.2% and its work function by 0.09 eV (2%). Two other settings matter more. ", "lab_check": "The conductance hasn't been checked against measurements. The work functions missed our check, on 24 clean faces of ten elements, in films of 1.5 nm or more, against Derry, Kern and Worth's recommended values (as arXiv:1902.07811 quotes them). On average r²SCAN's were 0.28 eV (5.9%) off, PBEsol's 0.20 eV (4.2%) and RPBE's 0.41 eV (8.7%), mostly too low, where our mark was 5%. Their changes between faces were 38 to 43% off, against a mark of 35%, though about 89% had the right sign.", "doubts": ["Some of these results are doubtful; see the notes after them."], "results": {"r²SCAN": {"ballistic_conductance_along": {"[10-10]": {"in_quanta_of_2e2_over_h": 2.24, "per_area_of_the_cross_section_per_fOhm_m2": 0.322, "the_bulk's_per_fOhm_m2": 0.264, "over_the_bulk's": 1.22, "quanta_with_the_chemical_potential_shifted_by_eV": {"-0.2": 2.27, "-0.1": 2.28, "+0.1": 2.65, "+0.2": 1.97}, "percent_in_the_up_spin": 50, "conductivity_over_the_bulk's_if_all_states_had_one_lifetime": 0.587}}, "density_of_states_at_the_chemical_potential_per_eV_and_atom_of_the_conductor": 0.305, "the_bulk's_density_of_states": 0.135, "work_function_eV": 4.37, "excess_energy_eV_per_atom": 1.398, "excess_energy_per_nominal_surface_J_m2": 4.43, "moments_in_the_atoms'_spheres_muB": {"least": -0.03, "most": 0.17, "sum": 0.4}}, "PBEsol": {"lengths_scaled_by": 0.9952, "ballistic_conductance_along": {"[10-10]": {"in_quanta_of_2e2_over_h": 2.1, "per_area_of_the_cross_section_per_fOhm_m2": 0.305, "the_bulk's_per_fOhm_m2": 0.303, "over_the_bulk's": 1.01, "quanta_with_the_chemical_potential_shifted_by_eV": {"-0.2": 2.03, "-0.1": 3.11, "+0.1": 1.96, "+0.2": 2.61}, "percent_in_the_up_spin": 37, "conductivity_over_the_bulk's_if_all_states_had_one_lifetime": 0.339}}, "density_of_states_at_the_chemical_potential_per_eV_and_atom_of_the_conductor": 0.418, "the_bulk's_density_of_states": 0.15, "work_function_eV": 4.47, "excess_energy_eV_per_atom": 1.453, "excess_energy_per_nominal_surface_J_m2": 4.65, "moments_in_the_atoms'_spheres_muB": {"least": -0.01, "most": 0.08, "sum": 0.25}}, "RPBE": {"lengths_scaled_by": 1.0065, "ballistic_conductance_along": {"[10-10]": {"in_quanta_of_2e2_over_h": 2.04, "per_area_of_the_cross_section_per_fOhm_m2": 0.29, "the_bulk's_per_fOhm_m2": 0.275, "over_the_bulk's": 1.05, "quanta_with_the_chemical_potential_shifted_by_eV": {"-0.2": 2.42, "-0.1": 2.64, "+0.1": 2.16, "+0.2": 2.27}, "percent_in_the_up_spin": 37, "conductivity_over_the_bulk's_if_all_states_had_one_lifetime": 0.367}}, "density_of_states_at_the_chemical_potential_per_eV_and_atom_of_the_conductor": 0.415, "the_bulk's_density_of_states": 0.151, "work_function_eV": 4.27, "excess_energy_eV_per_atom": 1.241, "excess_energy_per_nominal_surface_J_m2": 3.88, "moments_in_the_atoms'_spheres_muB": {"least": -0.01, "most": 0.1, "sum": 0.31}}, "PBEsol+SOC": {"lengths_scaled_by": 0.9952, "ballistic_conductance_along": {"[10-10]": {"in_quanta_of_2e2_over_h": 2.31, "per_area_of_the_cross_section_per_fOhm_m2": 0.336, "the_bulk's_per_fOhm_m2": 0.298, "over_the_bulk's": 1.13, "quanta_with_the_chemical_potential_shifted_by_eV": {"-0.2": 2.14, "-0.1": 2.54, "+0.1": 1.71, "+0.2": 2.06}, "conductivity_over_the_bulk's_if_all_states_had_one_lifetime": 0.291}}, "density_of_states_at_the_chemical_potential_per_eV_and_atom_of_the_conductor": 0.617, "the_bulk's_density_of_states": 0.156}}, "agreement_on_the_conductance_per_area": {"[10-10]": {"range_across_methods_as_percent_of_their_mean": 15, "it_is": "within 3% of the bulk's in at least one method"}}, "inside_the_wire": {"about": "In r²SCAN. The shares of the conductance along [10-10] weigh each state by its projections on the atoms' spheres, which favour d orbitals.", "a_bond_joins_atoms_of_the_ideal_cut_within_A": 2.64, "percent_of_the_bulk's_bonds_lost": 27, "mean_change_in_a_bond's_length_percent": -3.1, "widest_distance_across_between_nuclei_A": 7.4, "percent_of_atoms_that_lost_a_bond": 69, "percent_of_the_conductance_on_those": 76}, "structure_in_r²SCAN": {"repeat_A": [[5.0513, 0.0, 0.0]], "currents'_directions": {"[10-10]": [1.0, 0.0, 0.0]}, "atoms_A": [["C", 3.309, 3.936, 8.097], ["W", -0.037, 5.314, 8.097], ["C", 0.787, 3.962, 6.619], ["C", 0.787, 3.962, 9.575], ["W", 2.477, 5.312, 9.574], ["W", 2.477, 5.312, 6.621], ["W", 0.054, 2.449, 8.097], ["C", 3.333, 6.76, 8.097], ["W", 2.613, 2.476, 9.556], ["W", 2.613, 2.476, 6.639], ["C", 0.846, 6.79, 6.697], ["C", 0.846, 6.79, 9.497], ["C", 3.432, 3.969, 5.324], ["C", 3.432, 3.969, 10.87], ["W", -0.179, 5.452, 10.888], ["W", -0.179, 5.452, 5.307], ["C", 3.431, 1.334, 8.097], ["W", -0.114, 2.604, 10.889], ["W", -0.114, 2.604, 5.305], ["C", 0.954, 1.377, 6.349], ["C", 0.954, 1.377, 9.846], ["C", 3.473, 6.848, 5.465], ["C", 3.473, 6.848, 10.73], ["W", 0.1, 8.072, 8.097], ["W", 2.503, 8.054, 9.454], ["W", 2.503, 8.054, 6.74]], "their_moments_muB": [0.0, -0.03, 0.0, 0.0, -0.03, -0.03, 0.0, 0.0, -0.01, -0.01, 0.0, 0.0, -0.01, -0.01, 0.07, 0.07, 0.0, 0.07, 0.07, -0.01, -0.01, 0.02, 0.02, 0.17, 0.03, 0.03]}, "notes_on_the_results": {"doubts": ["It has moments in r²SCAN, unlike the bulk in these runs. r²SCAN tends to overestimate a metal's moments, so they may be too large or spurious.", "In r²SCAN two starts ended in different states of the spins, and this is the lowest that we found.", "PBEsol's state has some spin, which PBEsol+SOC leaves out, so their difference needn't have the size, or even the sign, of spin–orbit coupling's own effect."]}, "run_times": ["r²SCAN relaxation of a bulk crystal, in VASP, 2 runs (2 atoms): 16 to 41 s each on 16 vCPUs (AMD EPYC, Intel Xeon).", "r²SCAN bands of a bulk crystal, in VASP (2 atoms): 1,062 s on 16 vCPUs (AMD EPYC).", "PBEsol relaxation of a bulk crystal, in VASP, 2 runs (2 atoms): 11 to 50 s each on 16 vCPUs (AMD EPYC, Intel Xeon).", "PBEsol bands of a bulk crystal, in VASP (2 atoms): 257 s on 16 vCPUs (AMD EPYC).", "RPBE relaxation of a bulk crystal, in VASP, 2 runs (2 atoms): 10 to 38 s each on 16 vCPUs (AMD EPYC, Intel Xeon).", "RPBE bands of a bulk crystal, in VASP (2 atoms): 310 s on 16 vCPUs (AMD EPYC).", "PBEsol bands with spin–orbit coupling of a bulk crystal, in VASP (2 atoms): 1,563 s on 16 vCPUs (AMD EPYC).", "PBEsol relaxation of a wire, in VASP, 2 runs (26 atoms): 530 to 796 s each on 32 vCPUs (AMD EPYC, Intel Xeon).", "r²SCAN relaxation of a wire, in VASP (26 atoms): 460 s on 32 vCPUs (AMD EPYC).", "r²SCAN single point of a wire, in VASP, 7 runs (26 atoms): 310 to 2,008 s each on 32 vCPUs (AMD EPYC, Intel Xeon).", "r²SCAN bands of a wire, in VASP, 2 runs (26 atoms): 1,731 to 6,800 s each on 32 vCPUs (AMD EPYC, Intel Xeon).", "r²SCAN single point of a bulk crystal, in VASP (2 atoms): 114 s on 16 vCPUs (AMD EPYC).", "PBEsol bands of a wire, in VASP, 2 runs (26 atoms): 1,845 to 2,012 s each on 32 vCPUs (AMD EPYC, Intel Xeon).", "PBEsol single point of a bulk crystal, in VASP (2 atoms): 26 s on 16 vCPUs (Intel Xeon).", "RPBE bands of a wire, in VASP, 2 runs (26 atoms): 1,064 to 2,703 s each on 32 vCPUs (AMD EPYC, Intel Xeon).", "RPBE single point of a bulk crystal, in VASP (2 atoms): 47 s on 16 vCPUs (AMD EPYC).", "PBEsol bands with spin–orbit coupling of a wire, in VASP, 2 runs (26 atoms): 2,618 to 3,350 s each on 32 vCPUs (AMD EPYC).", "r²SCAN relaxation and then bands of a wire, in VASP (26 atoms): 18,142 s on 32 vCPUs (Intel Xeon).", "PBEsol single point of a wire, in VASP (26 atoms): 257 s on 32 vCPUs (AMD EPYC).", "RPBE single point of a wire, in VASP (26 atoms): 209 s on 32 vCPUs (Intel Xeon)."]}